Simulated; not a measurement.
{"formula": "Sr2NiSi", "space_group": "R3m", "property": "one free layer's structure and bands, and the energy to peel it off the crystal", "method": {"name": "r²SCAN+rVV10", "program": "dft", "known_error": "In our tests its exfoliation energies lay within the wide scatter of measurements for three crystals and 35% under the one measurement for a fourth, and of gapless layers only graphene has been compared, whose work function it put 0.3 eV too low."}, "notes": ["Energies are for each Å² that the layer has in the crystal.", "The layer's values leave out spin–orbit coupling.", "The layer was relaxed with about 14 Å of vacuum between its images, keeping its symmetry, and wasn't tested for distortions or unstable vibrations. Its cell is converged to about 0.3% by its stress, with any steps made between relaxations in fixed cells.", "The space group and the ground state are the bulk crystal's, as are the sizes of the errors in the later notes, though their warnings about the method hold for the layer too."], "caution": "Some of these results are doubtful; see the notes after them.", "values": {"exfoliation_energy_meV_per_Å2": 47.6, "exfoliation_energy_meV_per_atom": 174, "layer_band_gap_eV": 0.0, "layer_work_function_eV": 2.99, "layer_magnetic_order": null, "layer_thickness_between_outermost_nuclei_Å": 3.9, "layer_strain_when_freed_percent": 2.0, "layer_spacing_in_the_crystal_Å": 8.22, "shortest_contact_between_layers_Å": 4.69}, "structure": {"free_layer": {"layer_group_in_its_standard_setting": "p-6m2", "cell": {"a": 4.19, "b": 4.19, "gamma": 120.0}, "columns": ["element", "x", "y", "height_Å"], "atoms": [["Sr", 0.0, 0.0, -1.95], ["Sr", 0.0, 0.0, 1.95], ["Ni", 0.3333, 0.6667, 0.0], ["Si", 0.6667, 0.3333, 0.0]], "relaxed_in": "r²SCAN+rVV10"}, "bulk_crystal": {"cell": {"a": 4.108, "c": 24.65}, "sites": [["Sr", "3a", 0, 0, 0], ["Sr", "3a", 0, 0, 0.1692], ["Ni", "3a", 0, 0, 0.4179], ["Si", "3a", 0, 0, 0.7513]], "relaxed_in": "r²SCAN+rVV10", "starting_structure": "a calculated one from the Alexandria database"}}, "ground_state": {"method": "r²SCAN+rVV10", "program": "dft", "energy_above_hull_meV_per_atom": 61, "magnetic_order": "ferromagnetic", "kind_of_order_is_decided_in_this_method": false}, "notes_on_the_results": {"notes": ["Those differ slightly, which adds to the error of any difference between the runs, and can by itself fail a check.", "The layer's bands touch or nearly do, so in this method any gap is under 0.05 eV.", "The crystal's moments died in the free layer, and its values are without them. But its runs passed through a lower state on the way, so it may well be magnetic, and no order is given.", "The shortest contact between the crystal's layers is Sr–Sr, which may be partly a chemical bond, unlike those in the van der Waals crystals of our tests.", "The remaining notes are on the crystal's structure and ground state.", "The magnetic order is undecided, since the lowest states are too close to rank with confidence. DFT often gives a metal weak moments that the real one lacks, so this one's may not be real."]}, "run_times": {"this_property": ["r²SCAN+rVV10 single point, 2 runs (4 atoms, 1,568 k-points, spin-polarised): 36 to 58 s each on 16 vCPUs (AMD EPYC).", "r²SCAN+rVV10 single point, 3 runs (4 atoms, spin-polarised, cell with vacuum): from 46 s (169 k-points) to 72 s (196 k-points) on 4 vCPUs (AMD EPYC), summing to 3.1 min.", "r²SCAN+rVV10 relaxation in a fixed cell, 3 runs (4 atoms, 196 k-points, spin-polarised, cell with vacuum, 4 steps): 61 to 85 s each on 16 vCPUs (AMD EPYC), summing to 3.5 min.", "r²SCAN+rVV10 single point with band energies (4 atoms, 169 k-points, bands at 98 k-points, cell with vacuum): 31 s on 4 vCPUs (AMD EPYC).", "Together these used 95 vCPU-minutes."]}}